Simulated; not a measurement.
{"formula": "I2O5", "space_group": "P2_1/c", "property": "infrared spectrum", "method": {"name": "r²SCAN, from the harmonic vibrations at Γ and the Born charges", "program": "dft", "known_error": "In our tests of r²SCAN on 200 measured infrared and Raman lines of 41 crystals, half of the frequencies were within 1.6% and nine in ten within 7%, soft ones worst, but no intensity was compared with a measurement."}, "notes": ["By symmetry, the optical modes are 21Ag + 21Bg, seen in Raman spectra alone; and 20Au + 19Bu, seen in infrared spectra alone.", "Only a few kinds of bond are examined in naming a mode's motion, so it may also stretch others.", "The lines are at their harmonic, transverse frequencies. Stability away from Γ wasn't calculated. Intensities are areas, averaged over directions and for a mole of the formula as it's written. A relative one has the largest as 100, and is null where symmetry forbids the line. Brackets give the direction of the field that is absorbed. Only the main shares of the kinetic energy are given.", "The values leave out spin–orbit coupling.", "The remaining notes are on the crystal's structure and ground state.", "The gap in r²SCAN is typically 20 to 30% too narrow, by our tests."], "values": {"infrared_active_lines": 39, "strongest_line_cm-1": 497, "its_intensity_km_per_mol": 2152, "total_intensity_km_per_mol": 7834, "highest_polar_longitudinal_frequency_cm-1": 852, "lines": [{"frequency_cm-1": 38, "symmetry": "Bg", "relative_intensity": null, "raman_active": true, "kinetic_energy": "I 86%"}, {"frequency_cm-1": 46, "symmetry": "Ag", "relative_intensity": null, "raman_active": true, "kinetic_energy": "I 61%, O 39%"}, {"frequency_cm-1": 56, "symmetry": "Ag", "relative_intensity": null, "raman_active": true, "kinetic_energy": "I 84%, O 16%"}, {"frequency_cm-1": 57, "symmetry": "Au (∥ b)", "relative_intensity": 1, "raman_active": false, "kinetic_energy": "O 88%"}, {"frequency_cm-1": 62, "symmetry": "Bg", "relative_intensity": null, "raman_active": true, "kinetic_energy": "I 67%, O 33%"}, {"frequency_cm-1": 69, "symmetry": "Bu (⊥ b)", "relative_intensity": 14, "raman_active": false, "kinetic_energy": "I 81%, O 19%"}, {"frequency_cm-1": 75, "symmetry": "Bg", "relative_intensity": null, "raman_active": true, "kinetic_energy": "I 58%, O 42%"}, {"frequency_cm-1": 79, "symmetry": "Ag", "relative_intensity": null, "raman_active": true, "kinetic_energy": "O 51%, I 49%"}, {"frequency_cm-1": 81, "symmetry": "Bu (⊥ b)", "relative_intensity": 1, "raman_active": false, "kinetic_energy": "I 57%, O 43%"}, {"frequency_cm-1": 84, "symmetry": "Au (∥ b)", "relative_intensity": 0, "raman_active": false, "kinetic_energy": "I 63%, O 37%"}, {"frequency_cm-1": 90, "symmetry": "Bg", "relative_intensity": null, "raman_active": true, "kinetic_energy": "I 71%, O 29%"}, {"frequency_cm-1": 98, "symmetry": "Ag", "relative_intensity": null, "raman_active": true, "kinetic_energy": "I 68%, O 32%"}, {"frequency_cm-1": 101, "symmetry": "Au (∥ b)", "relative_intensity": 6, "raman_active": false, "kinetic_energy": "I 80%, O 20%"}, {"frequency_cm-1": 107, "symmetry": "Bg", "relative_intensity": null, "raman_active": true, "kinetic_energy": "I 54%, O 46%"}, {"frequency_cm-1": 107, "symmetry": "Bu (⊥ b)", "relative_intensity": 11, "raman_active": false, "kinetic_energy": "O 83%, I 17%"}, {"frequency_cm-1": 112, "symmetry": "Ag", "relative_intensity": null, "raman_active": true, "kinetic_energy": "O 65%, I 35%"}, {"frequency_cm-1": 120, "symmetry": "Au (∥ b)", "relative_intensity": 0, "raman_active": false, "kinetic_energy": "I 65%, O 35%"}, {"frequency_cm-1": 124, "symmetry": "Au (∥ b)", "relative_intensity": 3, "raman_active": false, "kinetic_energy": "O 53%, I 47%"}, {"frequency_cm-1": 130, "symmetry": "Bu (⊥ b)", "relative_intensity": 0, "raman_active": false, "kinetic_energy": "I 63%, O 37%"}, {"frequency_cm-1": 148, "symmetry": "Ag", "relative_intensity": null, "raman_active": true, "kinetic_energy": "I 68%, O 32%"}, {"frequency_cm-1": 150, "symmetry": "Au (∥ b)", "relative_intensity": 2, "raman_active": false, "kinetic_energy": "O 76%, I 24%"}, {"frequency_cm-1": 151, "symmetry": "Ag", "relative_intensity": null, "raman_active": true, "kinetic_energy": "O 72%, I 28%"}, {"frequency_cm-1": 155, "symmetry": "Bg", "relative_intensity": null, "raman_active": true, "kinetic_energy": "I 51%, O 49%"}, {"frequency_cm-1": 156, "symmetry": "Bu (⊥ b)", "relative_intensity": 1, "raman_active": false, "kinetic_energy": "I 62%, O 38%"}, {"frequency_cm-1": 168, "symmetry": "Au (∥ b)", "relative_intensity": 5, "raman_active": false, "kinetic_energy": "O 59%, I 41%"}, {"frequency_cm-1": 173, "symmetry": "Ag", "relative_intensity": null, "raman_active": true, "kinetic_energy": "O 82%, I 18%"}, {"frequency_cm-1": 177, "symmetry": "Bu (⊥ b)", "relative_intensity": 9, "raman_active": false, "kinetic_energy": "O 87%"}, {"frequency_cm-1": 181, "symmetry": "Bg", "relative_intensity": null, "raman_active": true, "kinetic_energy": "O 68%, I 32%"}, {"frequency_cm-1": 191, "symmetry": "Au (∥ b)", "relative_intensity": 11, "raman_active": false, "kinetic_energy": "O 57%, I 43%"}, {"frequency_cm-1": 193, "symmetry": "Ag", "relative_intensity": null, "raman_active": true, "kinetic_energy": "O 51%, I 49%"}, {"frequency_cm-1": 195, "symmetry": "Bg", "relative_intensity": null, "raman_active": true, "kinetic_energy": "O 73%, I 27%"}, {"frequency_cm-1": 208, "symmetry": "Bg", "relative_intensity": null, "raman_active": true, "kinetic_energy": "O 79%, I 21%"}, {"frequency_cm-1": 213, "symmetry": "Bu (⊥ b)", "relative_intensity": 19, "raman_active": false, "kinetic_energy": "O 86%"}, {"frequency_cm-1": 219, "symmetry": "Ag", "relative_intensity": null, "raman_active": true, "kinetic_energy": "O 88%"}, {"frequency_cm-1": 221, "symmetry": "Au (∥ b)", "relative_intensity": 1, "raman_active": false, "kinetic_energy": "O 82%, I 18%"}, {"frequency_cm-1": 259, "symmetry": "Bu (⊥ b)", "relative_intensity": 13, "raman_active": false, "kinetic_energy": "O 90%"}, {"frequency_cm-1": 261, "symmetry": "Bg", "relative_intensity": null, "raman_active": true, "kinetic_energy": "O 91%"}, {"frequency_cm-1": 271, "symmetry": "Bg", "relative_intensity": null, "raman_active": true, "kinetic_energy": "O 93%"}, {"frequency_cm-1": 271, "symmetry": "Bu (⊥ b)", "relative_intensity": 0, "raman_active": false, "kinetic_energy": "O 94%"}, {"frequency_cm-1": 280, "symmetry": "Au (∥ b)", "relative_intensity": 5, "raman_active": false, "kinetic_energy": "O 87%"}, {"frequency_cm-1": 285, "symmetry": "Ag", "relative_intensity": null, "raman_active": true, "kinetic_energy": "O 84%, I 16%"}, {"frequency_cm-1": 298, "symmetry": "Ag", "relative_intensity": null, "raman_active": true, "kinetic_energy": "O 77%, I 23%"}, {"frequency_cm-1": 299, "symmetry": "Au (∥ b)", "relative_intensity": 0, "raman_active": false, "kinetic_energy": "O 95%"}, {"frequency_cm-1": 318, "symmetry": "Bg", "relative_intensity": null, "raman_active": true, "kinetic_energy": "O 73%, I 27%"}, {"frequency_cm-1": 320, "symmetry": "Bu (⊥ b)", "relative_intensity": 6, "raman_active": false, "kinetic_energy": "O 84%, I 16%"}, {"frequency_cm-1": 323, "symmetry": "Au (∥ b)", "relative_intensity": 0, "raman_active": false, "kinetic_energy": "O 71%, I 29%"}, {"frequency_cm-1": 326, "symmetry": "Ag", "relative_intensity": null, "raman_active": true, "kinetic_energy": "O 79%, I 21%"}, {"frequency_cm-1": 333, "symmetry": "Bu (⊥ b)", "relative_intensity": 1, "raman_active": false, "kinetic_energy": "O 95%"}, {"frequency_cm-1": 334, "symmetry": "Au (∥ b)", "relative_intensity": 3, "raman_active": false, "kinetic_energy": "O 83%, I 17%"}, {"frequency_cm-1": 334, "symmetry": "Bg", "relative_intensity": null, "raman_active": true, "kinetic_energy": "O 86%"}, {"frequency_cm-1": 352, "symmetry": "Ag", "relative_intensity": null, "raman_active": true, "kinetic_energy": "O 97%"}, {"frequency_cm-1": 355, "symmetry": "Bu (⊥ b)", "relative_intensity": 7, "raman_active": false, "kinetic_energy": "O 58%, I 42%"}, {"frequency_cm-1": 368, "symmetry": "Au (∥ b)", "relative_intensity": 0, "raman_active": false, "kinetic_energy": "O 92%"}, {"frequency_cm-1": 369, "symmetry": "Ag", "relative_intensity": null, "raman_active": true, "kinetic_energy": "O 93%"}, {"frequency_cm-1": 376, "symmetry": "Bg", "relative_intensity": null, "raman_active": true, "kinetic_energy": "O 90%"}, {"frequency_cm-1": 395, "symmetry": "Bu (⊥ b)", "relative_intensity": 0, "raman_active": false, "kinetic_energy": "O 96%"}, {"frequency_cm-1": 397, "symmetry": "Bg", "relative_intensity": null, "raman_active": true, "kinetic_energy": "O 90%"}, {"frequency_cm-1": 410, "symmetry": "Ag", "relative_intensity": null, "raman_active": true, "kinetic_energy": "O 91%"}, {"frequency_cm-1": 414, "symmetry": "Bu (⊥ b)", "relative_intensity": 6, "raman_active": false, "kinetic_energy": "O 89%"}, {"frequency_cm-1": 415, "symmetry": "Au (∥ b)", "relative_intensity": 0, "raman_active": false, "kinetic_energy": "O 90%"}, {"frequency_cm-1": 428, "symmetry": "Bg", "relative_intensity": null, "raman_active": true, "kinetic_energy": "O 89%"}, {"frequency_cm-1": 497, "symmetry": "Bu (⊥ b)", "relative_intensity": 100, "raman_active": false, "kinetic_energy": "O 93%", "motion": "stretches I–O"}, {"frequency_cm-1": 497, "symmetry": "Bg", "relative_intensity": null, "raman_active": true, "kinetic_energy": "O 94%", "motion": "stretches I–O"}, {"frequency_cm-1": 576, "symmetry": "Ag", "relative_intensity": null, "raman_active": true, "kinetic_energy": "O 93%", "motion": "stretches I–O"}, {"frequency_cm-1": 593, "symmetry": "Au (∥ b)", "relative_intensity": 55, "raman_active": false, "kinetic_energy": "O 90%", "motion": "stretches I–O"}, {"frequency_cm-1": 634, "symmetry": "Au (∥ b)", "relative_intensity": 4, "raman_active": false, "kinetic_energy": "O 94%", "motion": "stretches I–O"}, {"frequency_cm-1": 660, "symmetry": "Ag", "relative_intensity": null, "raman_active": true, "kinetic_energy": "O 91%", "motion": "stretches I–O"}, {"frequency_cm-1": 694, "symmetry": "Au (∥ b)", "relative_intensity": 13, "raman_active": false, "kinetic_energy": "O 88%", "motion": "stretches I–O"}, {"frequency_cm-1": 699, "symmetry": "Bg", "relative_intensity": null, "raman_active": true, "kinetic_energy": "O 90%", "motion": "stretches I–O"}, {"frequency_cm-1": 702, "symmetry": "Bu (⊥ b)", "relative_intensity": 35, "raman_active": false, "kinetic_energy": "O 92%", "motion": "stretches I–O"}, {"frequency_cm-1": 705, "symmetry": "Ag", "relative_intensity": null, "raman_active": true, "kinetic_energy": "O 88%", "motion": "stretches I–O"}, {"frequency_cm-1": 737, "symmetry": "Bg", "relative_intensity": null, "raman_active": true, "kinetic_energy": "O 90%", "motion": "stretches I–O"}, {"frequency_cm-1": 787, "symmetry": "Bu (⊥ b)", "relative_intensity": 4, "raman_active": false, "kinetic_energy": "O 90%", "motion": "stretches I–O"}, {"frequency_cm-1": 809, "symmetry": "Bu (⊥ b)", "relative_intensity": 18, "raman_active": false, "kinetic_energy": "O 89%", "motion": "stretches I–O"}, {"frequency_cm-1": 809, "symmetry": "Ag", "relative_intensity": null, "raman_active": true, "kinetic_energy": "O 89%", "motion": "stretches I–O"}, {"frequency_cm-1": 827, "symmetry": "Au (∥ b)", "relative_intensity": 0, "raman_active": false, "kinetic_energy": "O 90%", "motion": "stretches I–O"}, {"frequency_cm-1": 833, "symmetry": "Bg", "relative_intensity": null, "raman_active": true, "kinetic_energy": "O 90%", "motion": "stretches I–O"}, {"frequency_cm-1": 834, "symmetry": "Bu (⊥ b)", "relative_intensity": 3, "raman_active": false, "kinetic_energy": "O 90%", "motion": "stretches I–O"}, {"frequency_cm-1": 842, "symmetry": "Bg", "relative_intensity": null, "raman_active": true, "kinetic_energy": "O 89%", "motion": "stretches I–O"}, {"frequency_cm-1": 842, "symmetry": "Au (∥ b)", "relative_intensity": 3, "raman_active": false, "kinetic_energy": "O 89%", "motion": "stretches I–O"}, {"frequency_cm-1": 845, "symmetry": "Ag", "relative_intensity": null, "raman_active": true, "kinetic_energy": "O 90%", "motion": "stretches I–O"}]}, "structure": {"cell": {"a": 11.034, "b": 5.068, "c": 8.237, "beta": 107.25}, "sites": [["I", "4e", 0.126, 0.1188, 0.2157], ["I", "4e", 0.3739, 0.6783, 0.1589], ["O", "4e", 0.0145, 0.6544, 0.6545], ["O", "4e", 0.1958, 0.0367, 0.4341], ["O", "4e", 0.2497, 0.5305, 0.6209], ["O", "4e", 0.3095, 0.0066, 0.7968], ["O", "4e", 0.4897, 0.6429, 0.8339]], "relaxed_in": "r²SCAN", "starting_structure": "a calculated one from the Materials Project"}, "ground_state": {"method": "r²SCAN", "program": "dft", "energy_above_hull_meV_per_atom": 0, "magnetic_order": "none"}, "notes_on_the_results": {"notes": ["The Born charges, as means over directions and each element's atoms, are 5.13 for I and −2.05 for O. A line's dipole needn't follow from the mean Born charges, since their principal values run from 2.42 to 7.85 for I and from −5.62 to −0.74 for O."]}, "run_times": {"this_property": ["r²SCAN DFPT Γ-point phonons, permittivity and Born charges with their ground state (28 atoms, 24 k-points, further k-points of its own for the field's response): 2.4 min on 16 vCPUs (Intel Xeon).", "r²SCAN DFPT Γ-point phonons with their ground state (28 atoms, 96 k-points): 5.8 min on 16 vCPUs (Intel Xeon).", "Together these used 2.2 vCPU-hours."]}}